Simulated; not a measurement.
{"material": "amorphous SiO₂/largely crystalline HfO₂ with an oxide layer of 50% Ta and 50% Y", "family": "dipole layers between amorphous silica and largely crystalline hafnia", "design": {"dopant": "Y", "codopant": "Ta", "share": 50}, "added_cations_1e14_per_cm2": {"Ta": 3.63, "Y": 3.63}, "method": "Learned potentials made this structure. NEP89 quenched the two films, and PET-MAD relaxed them, and then, with every mass set to 25 u, melted the middle of the stack at 5000 K, held it at 3200 K for 4.5 ps, cooled it to 1400 K in 9 ps and then to 100 K, and relaxed it. r²SCAN at 500 eV (PAW, Γ point, dipole correction) then relaxed it for up to 12 steps, towards 0.12 eV/Å. Atoms tagged 0 stayed where the potentials put them, and those tagged 2 moved as one body. The undoped stacks' and crystalline oxides' values were calculated beforehand in the DFT code, with the same PAW files. A threshold shift is the vacuum step of a blank, which is the same stack with a layer of HfO₂, less this stack's.", "check_against_measurements": "This method missed its check: for six elements, differences between mean shifts were 0.32 V off, where 0.25 was allowed and predicting no change gives 0.44. That supports a large change's direction, and not its size. The other quantities are unchecked. Measured with Y alone, in other stacks: −0.14 V for 0.1 nm of its oxide, and −0.22 V for 0.7 nm (Zheng et al., IEEE Transactions on Electron Devices, 2022).", "limits": "There is no silicon channel, gate metal or fixed charge, and the layer was put at the interface by hand. The potentials have no explicit long-range electrostatics. PET-MAD's energies favour large dipoles more than r²SCAN's do, so it probably exaggerates differences between layers. The slab's free faces can set its gap. The melt's height is fixed by an assumed volume for each oxide, which the added thickness mostly repeats.", "note": "This is one small glass. Its step scatters from glass to glass by 0.6 to 1.2 V, depending on the layer, so only the mean of many is a prediction. A state's shares are as the DFT code divides it among the atoms, and another division would give other shares.", "zero_of_the_shifts": "The blank only adds HfO₂ to HfO₂, which should shift nothing, yet its vacuum step lies 0.26 ± 0.05 V from that of the stack with no layer, for an unknown cause. So the zero of these shifts is unsure by about that much, and those from the blank were mostly more negative than the measured ones. This layer's mean shift is negative from the blank and positive from the stack with no layer, so the calculation doesn't show which way it moves a threshold.", "threshold_shift_of_all_cells_V": {"mean": -0.255, "standard_error": 0.076, "cells": 125, "mean_from_the_stack_with_no_layer": 0.014}, "r2SCAN": {"vacuum_step_hafnia_less_silica_eV": -1.554, "slab_gap_eV": 3.982, "highest_filled_state_shares": {"O": 0.95, "Si": 0.0, "Hf": 0.05, "Y": 0.0, "Ta": 0.01}, "lowest_empty_state_shares": {"O": 0.35, "Si": 0.01, "Hf": 0.07, "Y": 0.01, "Ta": 0.56}, "threshold_shift_V": 0.131, "largest_force_left_eV_per_angstrom": 0.078, "dopants": {"Ta": {"effective_coordination_number": 4.86, "oxygen_bond_angstrom": 1.918, "share_of_its_oxygens_on_Si": 0.29, "share_of_its_oxygens_on_Hf": 0.35}, "Y": {"effective_coordination_number": 5.04, "oxygen_bond_angstrom": 2.262, "share_of_its_oxygens_on_Si": 0.53, "share_of_its_oxygens_on_Hf": 0.35}}, "Si_O_Si_bridges": 40, "oxygens_on_one_Si": 16, "O_O_bonds": 0}, "structure_from_the_learned_potentials": {"cell_angstrom": [10.5, 10.5, 29.0], "elements": "O O Si O O O O O O Si Si O Si Si Si O O O Si O O O Si O O O Si Si O O Si O O O Si O Si O O Si O O O O O Si O Si O Si Si O O Si Si Si O O O O O Si O O O O Si Si O O O O Hf Hf O Hf O O Hf O Hf O O Hf Hf O Hf O Hf O O O O O O Hf O O O O O Hf O Hf O O Hf Hf O O Hf O O O O O O O O O Hf O O O O Hf O O Hf Hf Hf O O Hf O Hf Hf O O O O O Hf O Y O O O Ta O O O O Ta O Y O O Y O O O Y Ta Ta O O O", "tags": "100001000111110101000100000111101001000111011101100111001001000100101010111212121111222121222211111122111121212122212122121122121111222222221122111111111111111111111111", "positions_angstrom": [[5.24, 4.158, 9.997], [2.27, 1.735, 8.226], [4.449, 5.534, 6.028], [8.019, 7.15, 5.036], [8.524, 3.012, 6.26], [0.162, 4.671, 10.361], [5.318, 6.712, 5.287], [0.569, 9.319, 8.476], [6.514, 10.289, 7.526], [2.815, 0.771, 9.414], [1.593, 6.52, 12.181], [5.916, 8.664, 9.675], [0.73, 1.403, 11.5], [3.348, 1.689, 19.097], [6.81, 8.898, 8.343], [7.066, 1.738, 13.656], [5.598, 1.404, 5.663], [8.344, 9.034, 8.961], [6.651, 0.181, 5.928], [6.735, 7.722, 7.233], [9.37, 0.597, 7.679], [2.918, 3.256, 14.427], [8.494, 4.187, 7.373], [1.124, 5.967, 8.151], [9.398, 8.479, 6.727], [2.342, 7.92, 7.005], [1.857, 1.486, 6.638], [9.562, 3.508, 10.057], [3.947, 1.75, 10.062], [2.31, 7.868, 12.627], [6.182, 1.848, 15.038], [7.057, 4.287, 8.073], [4.023, 3.409, 12.035], [2.818, 5.676, 5.934], [5.484, 4.293, 8.418], [1.543, 2.591, 12.278], [4.62, 2.615, 6.161], [8.17, 0.663, 5.491], [8.886, 5.684, 6.957], [5.929, 9.358, 11.173], [0.116, 6.592, 12.861], [9.255, 10.041, 14.742], [1.88, 10.378, 6.406], [1.758, 6.574, 10.57], [10.188, 2.059, 10.458], [1.442, 5.308, 9.618], [4.791, 5.529, 7.623], [2.648, 3.601, 12.898], [4.495, 8.124, 13.983], [1.972, 9.331, 7.639], [1.638, 6.504, 6.685], [8.23, 3.733, 10.911], [1.979, 9.456, 16.446], [3.888, 3.334, 10.41], [9.27, 1.555, 6.356], [6.573, 7.714, 5.614], [4.69, 0.973, 18.404], [0.367, 1.914, 6.079], [4.869, 4.063, 5.428], [2.805, 10.058, 13.847], [4.868, 2.918, 7.762], [9.285, 6.987, 6.074], [3.149, 9.836, 8.631], [6.748, 8.543, 12.393], [9.59, 3.572, 8.401], [6.321, 9.27, 5.141], [3.477, 8.909, 12.937], [9.541, 9.507, 7.983], [1.768, 0.503, 10.625], [3.066, 2.214, 5.841], [2.652, 4.183, 9.741], [0.346, 6.641, 5.683], [5.121, 4.433, 19.841], [8.462, 4.326, 19.844], [7.841, 8.007, 19.762], [3.212, 0.811, 22.427], [6.635, 0.426, 20.279], [8.462, 9.903, 21.948], [4.852, 9.868, 19.91], [6.711, 7.498, 23.962], [1.242, 9.822, 18.2], [10.132, 0.719, 20.039], [10.143, 5.882, 20.094], [6.758, 1.776, 18.418], [10.212, 6.059, 22.438], [3.208, 4.685, 23.912], [8.465, 3.394, 23.535], [4.71, 8.096, 17.241], [4.963, 8.646, 23.532], [8.544, 2.768, 18.335], [1.463, 7.175, 22.146], [4.96, 1.929, 22.142], [4.962, 7.177, 22.144], [3.21, 9.935, 23.895], [5.21, 7.966, 19.673], [8.642, 9.769, 19.827], [10.161, 0.324, 17.327], [1.967, 1.286, 18.362], [8.562, 4.618, 13.98], [8.266, 7.335, 14.257], [10.21, 7.497, 23.961], [3.212, 6.058, 22.438], [2.922, 9.065, 19.179], [1.391, 4.842, 19.676], [3.372, 3.256, 19.46], [7.652, 10.432, 18.211], [6.711, 6.061, 22.435], [10.434, 2.08, 18.426], [10.216, 2.244, 23.955], [4.803, 1.094, 15.197], [8.462, 8.649, 23.533], [6.1, 5.866, 13.032], [8.467, 4.653, 21.955], [1.466, 1.929, 22.136], [1.457, 9.9, 21.948], [10.371, 3.41, 20.011], [6.714, 9.941, 23.904], [5.061, 5.736, 18.239], [4.967, 9.902, 21.949], [10.217, 4.687, 23.913], [9.823, 6.898, 18.093], [3.212, 2.241, 23.962], [6.697, 5.701, 20.278], [1.531, 6.496, 18.373], [4.957, 4.651, 21.956], [4.961, 3.394, 23.537], [10.271, 8.671, 18.965], [6.712, 4.688, 23.906], [8.056, 9.819, 16.277], [3.497, 7.233, 18.584], [6.7, 7.133, 18.43], [3.282, 5.781, 20.221], [8.46, 7.178, 22.144], [10.214, 0.81, 22.428], [6.712, 2.247, 23.958], [1.462, 8.644, 23.533], [6.712, 0.812, 22.43], [3.214, 7.495, 23.964], [10.211, 9.939, 23.903], [8.463, 1.928, 22.142], [5.671, 3.429, 17.74], [3.372, 0.76, 20.411], [1.465, 3.393, 23.534], [1.462, 4.649, 21.953], [6.998, 3.886, 12.661], [6.517, 9.218, 15.209], [7.12, 1.375, 16.313], [10.42, 0.534, 12.595], [9.649, 6.024, 14.404], [0.979, 2.045, 15.837], [8.225, 5.6, 18.26], [8.152, 8.014, 17.215], [10.137, 6.612, 16.173], [1.725, 3.727, 15.892], [6.688, 3.134, 20.045], [0.845, 0.142, 14.803], [3.369, 4.81, 16.408], [6.098, 6.238, 15.774], [4.235, 9.613, 15.7], [2.277, 5.162, 12.713], [5.876, 3.505, 15.04], [6.75, 0.225, 11.186], [8.185, 0.009, 12.794], [6.376, 7.375, 14.012], [5.216, 4.702, 16.384], [4.352, 9.371, 11.652], [0.612, 4.69, 14.883], [1.083, 3.834, 17.824]]}, "structure_after_r2SCAN": {"cell_angstrom": [10.5, 10.5, 29.0], "elements": "O O Si O O O O O O Si Si O Si Si Si O O O Si O O O Si O O O Si Si O O Si O O O Si O Si O O Si O O O O O Si O Si O Si Si O O Si Si Si O O O O O Si O O O O Si Si O O O O Hf Hf O Hf O O Hf O Hf O O Hf Hf O Hf O Hf O O O O O O Hf O O O O O Hf O Hf O O Hf Hf O O Hf O O O O O O O O O Hf O O O O Hf O O Hf Hf Hf O O Hf O Hf Hf O O O O O Hf O Y O O O Ta O O O O Ta O Y O O Y O O O Y Ta Ta O O O", "tags": "100001000111110101000100000111101001000111011101100111001001000100101010111212121111222121222211111122111121212122212122121122121111222222221122111111111111111111111111", "positions_angstrom": [[5.268, 4.16, 9.999], [2.27, 1.735, 8.226], [4.449, 5.534, 6.028], [8.019, 7.15, 5.036], [8.524, 3.012, 6.26], [0.218, 4.682, 10.347], [5.318, 6.712, 5.287], [0.569, 9.319, 8.476], [6.514, 10.289, 7.526], [2.825, 0.775, 9.41], [1.706, 6.621, 12.117], [5.897, 8.745, 9.672], [0.752, 1.505, 11.456], [3.45, 1.98, 18.928], [6.81, 8.898, 8.343], [7.12, 1.995, 13.514], [5.598, 1.404, 5.663], [8.345, 9.023, 8.958], [6.651, 0.181, 5.928], [6.735, 7.722, 7.233], [9.37, 0.597, 7.679], [2.776, 3.188, 14.353], [8.494, 4.187, 7.373], [1.124, 5.967, 8.151], [9.398, 8.479, 6.727], [2.342, 7.92, 7.005], [1.857, 1.486, 6.638], [9.578, 3.563, 10.046], [3.959, 1.75, 10.063], [2.427, 7.981, 12.504], [6.238, 2.104, 14.892], [7.057, 4.287, 8.073], [4.057, 3.45, 12.031], [2.818, 5.676, 5.934], [5.484, 4.293, 8.418], [1.562, 2.772, 12.082], [4.62, 2.615, 6.161], [8.17, 0.663, 5.491], [8.886, 5.684, 6.957], [5.927, 9.566, 11.105], [0.2, 6.738, 12.721], [9.262, 10.283, 14.622], [1.88, 10.378, 6.406], [1.862, 6.585, 10.513], [10.121, 2.082, 10.458], [1.494, 5.31, 9.6], [4.791, 5.529, 7.623], [2.658, 3.684, 12.834], [4.534, 8.372, 13.916], [1.972, 9.331, 7.639], [1.638, 6.504, 6.685], [8.254, 3.875, 10.877], [2.062, 9.779, 16.493], [3.915, 3.334, 10.406], [9.27, 1.555, 6.356], [6.573, 7.714, 5.614], [4.783, 1.256, 18.23], [0.367, 1.914, 6.079], [4.869, 4.063, 5.428], [2.743, 10.207, 13.807], [4.868, 2.918, 7.762], [9.285, 6.987, 6.074], [3.149, 9.836, 8.631], [6.759, 8.792, 12.326], [9.59, 3.572, 8.401], [6.321, 9.27, 5.141], [3.479, 9.114, 12.877], [9.541, 9.507, 7.983], [1.748, 0.546, 10.603], [3.066, 2.214, 5.841], [2.7, 4.184, 9.705], [0.346, 6.641, 5.683], [5.234, 4.714, 19.68], [8.604, 4.561, 19.678], [7.942, 8.286, 19.615], [3.333, 1.088, 22.257], [6.751, 0.726, 20.133], [8.582, 10.18, 21.778], [4.973, 10.146, 19.741], [6.831, 7.775, 23.792], [1.308, 10.125, 18.273], [10.315, 0.916, 19.738], [10.25, 6.127, 19.96], [6.855, 2.059, 18.256], [10.332, 6.336, 22.268], [3.328, 4.961, 23.742], [8.586, 3.671, 23.365], [4.768, 8.395, 17.12], [5.084, 8.922, 23.362], [8.634, 3.033, 18.145], [1.584, 7.452, 21.976], [5.081, 2.206, 21.971], [5.083, 7.454, 21.974], [3.33, 10.212, 23.725], [5.325, 8.248, 19.521], [8.721, 10.048, 19.662], [10.231, 0.488, 17.141], [2.067, 1.61, 18.197], [8.595, 4.872, 13.923], [8.332, 7.62, 14.085], [10.331, 7.774, 23.791], [3.333, 6.335, 22.268], [3.018, 9.329, 19.14], [1.504, 5.11, 19.535], [3.487, 3.543, 19.307], [7.674, 10.68, 18.067], [6.832, 6.338, 22.265], [10.529, 2.376, 18.067], [10.336, 2.521, 23.785], [4.866, 1.339, 15.024], [8.583, 8.925, 23.363], [6.112, 6.12, 12.967], [8.588, 4.93, 21.785], [1.587, 2.205, 21.966], [1.578, 10.177, 21.778], [10.496, 3.646, 19.766], [6.835, 10.217, 23.734], [5.111, 6.008, 18.071], [5.088, 10.178, 21.779], [10.337, 4.964, 23.742], [9.93, 7.162, 17.947], [3.332, 2.518, 23.792], [6.795, 5.986, 20.1], [1.628, 6.786, 18.245], [5.078, 4.928, 21.786], [5.082, 3.671, 23.366], [10.355, 8.899, 18.881], [6.833, 4.964, 23.736], [8.084, 10.053, 16.154], [3.576, 7.53, 18.453], [6.802, 7.38, 18.307], [3.398, 6.064, 20.074], [8.581, 7.454, 21.974], [10.334, 1.086, 22.258], [6.832, 2.524, 23.788], [1.583, 8.921, 23.363], [6.832, 1.089, 22.26], [3.335, 7.772, 23.794], [10.332, 10.215, 23.733], [8.584, 2.205, 21.972], [5.757, 3.712, 17.595], [3.482, 1.054, 20.243], [1.585, 3.67, 23.364], [1.583, 4.926, 21.783], [7.021, 4.147, 12.586], [6.536, 9.449, 15.128], [7.186, 1.646, 16.158], [10.495, 0.719, 12.63], [9.683, 6.295, 14.27], [0.72, 2.43, 15.927], [8.359, 5.849, 18.117], [8.259, 8.264, 17.095], [10.218, 6.891, 16.014], [1.744, 4.012, 15.771], [6.802, 3.416, 19.886], [0.812, 0.414, 14.896], [3.458, 5.052, 16.101], [6.211, 6.519, 15.684], [4.239, 9.891, 15.608], [2.389, 5.275, 12.716], [5.933, 3.761, 14.893], [6.781, 0.408, 11.041], [8.241, 0.279, 12.648], [6.416, 7.646, 13.926], [5.299, 4.981, 16.241], [4.36, 9.639, 11.612], [0.683, 4.977, 14.74], [1.214, 4.202, 17.671]]}, "run_times": ["melt and quench of 2 cells with the learned potential PET-MAD, 64 runs (168 atoms): 2,266 to 6,217 s each on 4 vCPUs (AMD EPYC, Intel Xeon).", "r²SCAN relaxation, 128 runs (168 atoms): 132 to 744 s each on 16 vCPUs (AMD EPYC, Intel Xeon).", "HSE06 single point, 4 runs (168 atoms): 416 to 631 s each on 16 vCPUs (AMD EPYC)."]}